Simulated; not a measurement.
{"formula": "MnCuAu4", "space_group": "C2/m", "property": "magnetic moments under pressure", "method": {"name": "r²SCAN, from cells of slightly less and more volume with the shape and atoms relaxed, at 0 K", "program": "dft", "known_error": "In our tests of r²SCAN on three strongly magnetic metals, the net moment's fall with pressure was within 12% of the measured one in two of them, but three times too small in YFe₂, and in 29 crystals whose d ln m/d ln V was 1 or more, another meta-GGA found no magnetic order in half, and typically differed by a factor of two in the rest."}, "notes": ["The values leave out spin–orbit coupling.", "The remaining notes are on the crystal's structure and ground state.", "r²SCAN can give a metal moments that are too large, or that the real one lacks, and can choose the wrong order."], "structure": {"cell": {"a": 9.504, "b": 3.647, "c": 5.896, "beta": 107.75}, "sites": [["Mn", "2a", 0, 0, 0], ["Cu", "2c", 0, 0, 0.5], ["Au", "4i", 0.3391, 0, 0.1736], ["Au", "4i", 0.3462, 0, 0.6668]], "relaxed_in": "r²SCAN", "starting_structure": "a calculated one from the Alexandria database"}, "values": {"log_moment_slope_with_log_volume": 0.27, "hydrostatic_bulk_modulus_GPa": 141}, "ground_state": {"method": "r²SCAN", "program": "dft", "energy_above_hull_meV_per_atom": 25, "magnetic_order": "antiferromagnetic"}, "notes_on_the_results": {"notes": ["With 2% less and more volume (steps of 0.02 in ln V), and the shape and atoms relaxed, in the same magnetic order, the pressure changes by +2.97 and −2.66 GPa, which is a bulk modulus of 141 GPa. Each 1% of volume changes a by 0.27%, b by 0.44% and c by 0.29%, and the angles too.", "The integral of the spin density's size, which is 0.80 μB per atom, changes by −0.55% when squeezed and by +0.52% when stretched, so d ln m/d ln V is 0.27."]}, "run_times": {"this_property": ["r²SCAN relaxation in a fixed cell, 9 runs (12 atoms, 432 k-points, spin-polarised): from 52 s (1 step) to 2.0 min (3 steps) on 16 vCPUs (Intel Xeon), summing to 11 min."]}}